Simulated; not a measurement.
{"formula": "TiMo8", "space_group": "I4/mmm", "property": "plasma frequency and Fermi velocity", "method": {"name": "r²SCAN", "program": "The DFT code and BoltzTraP2 26.3.1", "known_error": "In our tests on 28 metals, its plasma frequencies missed the measured ones by 13% in the median and were mostly too high, most of all in the magnets Fe and FeSn, at 1.7 and 2.6 times the measured."}, "notes": ["BoltzTraP2 interpolated the bands from 159 irreducible k-points. The sums over the Fermi surface are at 300 K, without spin–orbit coupling. The plasma frequency is Drude's, unscreened. All electrons are taken to have one mean free path λ, which isn't calculated. Correlations that make electrons heavier are left out."], "structure": {"cell": {"a": 9.452, "c": 3.15}, "sites": [["Ti", "2a", 0, 0, 0], ["Mo", "8h", 0.3313, 0.3313, 0], ["Mo", "8i", 0.3326, 0, 0]], "relaxed_in": "r²SCAN", "starting_structure": "a calculated one from the Open Quantum Materials Database"}, "values": {"plasma_frequency_eV": 6.21, "rms_fermi_velocity_1e5_m_per_s": 6.77, "resistivity_times_mean_free_path_1e-16_ohm_m2": 9.33, "lowest_plasma_frequency_eV": 5.82, "highest_plasma_frequency_eV": 6.91, "resistivity_times_mean_free_path_along_best_axis_1e-16_ohm_m2": 7.62, "resistivity_times_mean_free_path_along_worst_axis_1e-16_ohm_m2": 10.5}, "ground_state": {"method": "r²SCAN", "program": "dft", "energy_above_hull_meV_per_atom": 0, "magnetic_order": "none"}, "notes_on_the_results": {"notes": ["The plasma frequency is 5.82 eV in the ab plane and 6.91 along c, with a root mean square of 6.21.", "The resistivity times λ is 10.5 × 10⁻¹⁶ Ω m² in the ab plane and 7.62 along c, with a harmonic mean of 9.33."]}, "run_times": {"this_property": ["r²SCAN single point with band energies (9 atoms, 375 k-points, bands at 78 k-points): 16 s on 4 vCPUs (AMD EPYC).", "r²SCAN single point with band energies, 2 runs (9 atoms, 375 k-points): 8 s (bands at 159 k-points) and 13 s (bands at 320 k-points) on 16 vCPUs (AMD EPYC).", "BoltzTraP2, band interpolation and Boltzmann transport, 2 runs (9 atoms, 10 bands): 13 s (78 irreducible k-points) and 15 s (159 irreducible k-points) on 4 vCPUs (AMD EPYC).", "Together these used 8.5 vCPU-minutes."]}}